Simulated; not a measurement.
{"formula": "PrBi2O4I", "space_group": "P4/mmm", "property": "shifts of the vibrations at Γ with pressure", "method": {"name": "harmonic modes at Γ, from force constants by perturbation theory in r²SCAN, in cells with 2% less and more volume, with the shape and atoms relaxed", "program": "Our DFT code, with our own scripts for the modes and their slopes", "known_error": "In our tests on 14 insulators without moments, half of 62 measured slopes, all under 10 cm⁻¹ per GPa, were met within 0.4, and nine in ten within 1.1."}, "notes": ["A Grüneisen parameter is −d ln ν/d ln V, and a slope is that times the frequency over the bulk modulus, both at zero pressure and 0 K.", "Under 50 cm⁻¹ neither a Grüneisen parameter nor a slope counts as a value, since a small error in the forces can change them much.", "In our tests, two codes' Grüneisen parameters differed by up to 0.15 for lines above 170 cm⁻¹, and mostly by up to 0.4 for those from 90 to 150, and none under 90 was compared. For a line near 90 cm⁻¹ that pressure softens fast, they were −5.9 and −4.4.", "Polar modes are taken at their transverse frequencies.", "The vibrations are calculated without spin–orbit coupling, which can shift them with such heavy atoms.", "Our tests of these vibrations against measurement had no crystal with a partly filled 4f shell in the core.", "The remaining notes are on the crystal's structure and ground state.", "Pr is calculated as trivalent, with its 4f electrons held in the core, so their moment and levels are left out. Its PAW file is pslibrary's, regenerated with an added f projector that was set by agreement with VASP.", "Pr's filled 4f level can really lie above the anions' bands, and narrow the gap greatly.", "The gap in r²SCAN is typically 20 to 30% too narrow, by our tests.", "With spin–orbit coupling a gap in r²SCAN is usually too narrow, so it needn't be nearer the real one than the gap without.", "The ground state's values with spin–orbit coupling are our DFT code's without it, plus the changes that VASP finds in r²SCAN, since our DFT code can't add it with our PAW files that hold 4f electrons in the core."], "caution": "The crystal's structure or ground state is in some doubt; see the notes after the results.", "values": {"highest_mode_slope_cm-1_per_GPa": 4.7, "highest_mode_gruneisen_parameter": 0.57, "least_gruneisen_parameter_of_modes_from_50_cm-1": 0.38, "modes": [{"frequency_cm-1": 50, "symmetry": "Eu", "allowed_in": "infrared", "gruneisen_parameter": null, "slope_cm-1_per_GPa": null, "kinetic_energy_and_motion": "I 81%, Bi 17%"}, {"frequency_cm-1": 56, "symmetry": "Eg", "allowed_in": "Raman", "gruneisen_parameter": 1.7, "slope_cm-1_per_GPa": 1.5, "kinetic_energy_and_motion": "Bi 98%"}, {"frequency_cm-1": 67, "symmetry": "A2u", "allowed_in": "infrared", "gruneisen_parameter": 5.1, "slope_cm-1_per_GPa": 5.5, "kinetic_energy_and_motion": "I 82%"}, {"frequency_cm-1": 105, "symmetry": "Eu", "allowed_in": "infrared", "gruneisen_parameter": 0.9, "slope_cm-1_per_GPa": 1.6, "kinetic_energy_and_motion": "Pr 68%, Bi 26%"}, {"frequency_cm-1": 114, "symmetry": "A1g", "allowed_in": "Raman", "gruneisen_parameter": 0.8, "slope_cm-1_per_GPa": 1.4, "kinetic_energy_and_motion": "Bi 96%"}, {"frequency_cm-1": 197, "symmetry": "A2u", "allowed_in": "infrared", "gruneisen_parameter": 0.6, "slope_cm-1_per_GPa": 1.9, "kinetic_energy_and_motion": "Pr 68%, Bi 31%"}, {"frequency_cm-1": 251, "symmetry": "Eu", "allowed_in": "infrared", "gruneisen_parameter": 1.62, "slope_cm-1_per_GPa": 6.6, "kinetic_energy_and_motion": "O 87%; stretches Bi–O"}, {"frequency_cm-1": 253, "symmetry": "Eg", "allowed_in": "Raman", "gruneisen_parameter": 1.88, "slope_cm-1_per_GPa": 7.7, "kinetic_energy_and_motion": "O 98%; stretches Bi–O"}, {"frequency_cm-1": 300, "symmetry": "B2u", "allowed_in": "neither Raman nor infrared", "gruneisen_parameter": 0.9, "slope_cm-1_per_GPa": 4.4, "kinetic_energy_and_motion": "O 100%"}, {"frequency_cm-1": 393, "symmetry": "A2u", "allowed_in": "infrared", "gruneisen_parameter": 0.38, "slope_cm-1_per_GPa": 2.4, "kinetic_energy_and_motion": "O 90%"}, {"frequency_cm-1": 396, "symmetry": "B1g", "allowed_in": "Raman", "gruneisen_parameter": 0.67, "slope_cm-1_per_GPa": 4.3, "kinetic_energy_and_motion": "O 100%"}, {"frequency_cm-1": 417, "symmetry": "Eu", "allowed_in": "infrared", "gruneisen_parameter": 0.86, "slope_cm-1_per_GPa": 5.8, "kinetic_energy_and_motion": "O 99%; stretches Bi–O"}, {"frequency_cm-1": 434, "symmetry": "Eg", "allowed_in": "Raman", "gruneisen_parameter": 0.8, "slope_cm-1_per_GPa": 5.7, "kinetic_energy_and_motion": "O 100%"}, {"frequency_cm-1": 510, "symmetry": "A1g", "allowed_in": "Raman", "gruneisen_parameter": 0.57, "slope_cm-1_per_GPa": 4.7, "kinetic_energy_and_motion": "O 96%"}], "bulk_modulus_GPa": 62, "percent_change_of_axes_for_1_percent_of_volume": {"a": 0.18, "c": 0.64}}, "structure": {"cell": {"a": 3.993, "c": 9.766}, "sites": [["Pr", "1a", 0, 0, 0], ["Bi", "2h", 0.5, 0.5, 0.2598], ["O", "4i", 0, 0.5, 0.1519], ["I", "1b", 0, 0, 0.5]], "relaxed_in": "r²SCAN", "starting_structure": "a measured one from the Crystallography Open Database"}, "ground_state": {"method": "r²SCAN", "program": "our DFT code", "energy_above_hull_meV_per_atom": 0, "magnetic_order_without_4f_moments": "none"}, "notes_on_the_results": {"notes": ["A separate calculation of its harmonic spectrum, by frozen waves, found no imaginary mode at its own wavevectors.", "The remaining notes are on the crystal's structure and ground state.", "The ground state's band edges weren't searched for again with spin–orbit coupling, so its gap with that may be too wide."]}, "run_times": {"this_property": ["Our DFT code, r²SCAN relaxation in a fixed cell, 5 runs (8 atoms, 256 k-points): from 11 s (1 step) to 24 s (4 steps) on 4 vCPUs (AMD EPYC), summing to 89 s.", "Our DFT code, r²SCAN DFPT Γ-point phonons with their ground state, 3 runs (8 atoms, 100 k-points): 62 s to 1.8 min each on 16 vCPUs (Intel Xeon), summing to 4.2 min.", "Together these used 72 vCPU-minutes."]}}